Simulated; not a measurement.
{"formula": "SrB6", "space_group": "Pm-3m", "property": "relaxed structure and ground state", "method": {"name": "optB88-vdW", "program": "VASP 6.6.1", "in_general": "The crystal is relaxed with density functional theory in VASP, a plane-wave PAW code, using optB88-vdW, a nonlocal van der Waals functional, with spin. DFT starts from a learned potential's guess (PET-MAD or PET-OMat) where that lies near the starting structure, and from the starting structure too where the guess goes far. A few collinear magnetic orders are tried wherever a moment survives, and the relaxation keeps the starting symmetry unless such an order lowers it. All this is at 0 K, for perfectly ordered crystals, without zero-point energy, spin–orbit coupling or a Hubbard U. VASP gives the energies, forces and stresses, and our own optimiser moves the atoms and the cell, with the stress corrected for the finite cutoff."}, "structure": {"cell": {"a": 4.189}, "sites": [["Sr", "1a", 0, 0, 0], ["B", "6f", 0.2025, 0.5, 0.5]], "relaxed_in": "optB88-vdW", "starting_structure": "a measured one from the Crystallography Open Database", "before_relaxation": {"space_group": "Pm-3m", "cell": {"a": 4.19}, "sites": [["Sr", "1a", 0, 0, 0], ["B", "6f", 0.207, 0.5, 0.5]]}}, "values": {"volume_Å3_per_atom": 10.5, "density_g_per_cm3": 3.45, "formation_energy_eV_per_atom": -0.503, "band_gap_eV": 0.0, "magnetic_order": "none"}, "measured": ["Measured at an unlisted temperature: a = 4.190 Å (Wyckoff, The Structure of Crystals, supplement to the second edition, 1935; COD 5910016). Cells that old were often given in kX units, and so may be 0.2% too short. The relaxed volume is 0.1% smaller. In the measured cell, the relaxed fractional coordinates put every atom within 0.02 Å of its measured place."], "notes_on_the_results": {"notes": ["Relaxed SrB₆: space group Pm-3m, 7 atoms in the primitive cell, 10.50 Å³ per atom, 3.45 g/cm³", "Neighbours: Sr has 24 B at 3.08 Å. B has 5 B (1 at 1.70 and 4 at 1.76 Å) and 4 Sr at 3.08 Å.", "Formation energy: −0.503 eV per atom, from fcc Sr (space group Fm-3m) and α-rhombohedral B (space group R-3m).", "Magnetism: no moments survive from a start with parallel spins.", "Band gap (optB88-vdW): none, or under 0.05 eV, as the valence and conduction bands touch or nearly do. The density of states at the Fermi level, averaged over about 0.1 eV, is 0.02 per eV per atom."]}, "run_times": {"this_calculation": ["The learned potential PET-MAD, first guess at the structure, which DFT may not use (7 atoms): 11 s on 4 vCPUs (Intel Xeon).", "VASP, optB88-vdW single point, 2 runs (7 atoms): 15 s (54 k-points, spin-polarised, light settings) and 61 s (256 k-points) on 16 vCPUs (Intel Xeon).", "The learned potential PET-OMat, finite-difference Hessian to precondition DFT's relaxation, 2 runs (7 atoms): 8 s each on 4 vCPUs (Intel Xeon).", "VASP, optB88-vdW relaxation, 2 runs (7 atoms, 3 steps): 26 s (256 k-points) and 32 s (128 k-points) on 16 vCPUs (AMD EPYC).", "VASP, optB88-vdW single point with band energies (7 atoms, 256 k-points, bands at 293 k-points): 34 s on 16 vCPUs (AMD EPYC).", "Together these used 47 vCPU-minutes."]}}